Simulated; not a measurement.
{"formula": "InCl3", "space_group": "C2/m", "property": "infrared spectrum", "method": {"name": "r²SCAN+rVV10, from the harmonic vibrations at Γ and the Born charges, with the response to a field in r²SCAN", "program": "dft", "known_error": "In our tests of r²SCAN on 200 measured infrared and Raman lines of 41 crystals, half of the frequencies were within 1.6% and nine in ten within 7%, soft ones worst, but no intensity was compared with a measurement."}, "notes": ["By symmetry, the optical modes are 6Ag + 6Bg, seen in Raman spectra alone; and 4Au + 5Bu, seen in infrared spectra alone.", "Only a few kinds of bond are examined in naming a mode's motion, so it may also stretch others.", "The lines are at their harmonic, transverse frequencies. Stability away from Γ wasn't calculated. Intensities are areas, averaged over directions and for a mole of the formula as it's written. A relative one has the largest as 100, and is null where symmetry forbids the line. Brackets give the direction of the field that is absorbed. Only the main shares of the kinetic energy are given.", "The remaining notes are on the crystal's structure and ground state.", "The gap of a halide in r²SCAN+rVV10 is typically 25 to 35% too narrow, by our tests."], "caution": "Some of these results are doubtful; see the notes after them.", "structure": {"cell": {"a": 6.413, "b": 11.092, "c": 6.277, "beta": 109.52}, "sites": [["In", "4g", 0, 0.1664, 0], ["Cl", "4i", 0.2269, 0, 0.2457], ["Cl", "8j", 0.2458, 0.1751, 0.758]], "relaxed_in": "r²SCAN+rVV10", "starting_structure": "a calculated one from the Materials Cloud three-dimensional crystals database, as copied in the data set Massive Atomic Diversity"}, "values": {"infrared_active_lines": 9, "strongest_line_cm-1": 237, "its_intensity_km_per_mol": 119, "total_intensity_km_per_mol": 574, "highest_polar_longitudinal_frequency_cm-1": 301, "lines": [{"frequency_cm-1": 68, "symmetry": "Bg", "relative_intensity": null, "raman_active": true, "kinetic_energy": "In 85%"}, {"frequency_cm-1": 85, "symmetry": "Bg", "relative_intensity": null, "raman_active": true, "kinetic_energy": "Cl 98%"}, {"frequency_cm-1": 88, "symmetry": "Ag", "relative_intensity": null, "raman_active": true, "kinetic_energy": "Cl 99%"}, {"frequency_cm-1": 97, "symmetry": "Bu (⊥ b)", "relative_intensity": 3, "raman_active": false, "kinetic_energy": "Cl 92%"}, {"frequency_cm-1": 117, "symmetry": "Bu (⊥ b)", "relative_intensity": 48, "raman_active": false, "kinetic_energy": "Cl 78%, In 22%"}, {"frequency_cm-1": 119, "symmetry": "Au (∥ b)", "relative_intensity": 51, "raman_active": false, "kinetic_energy": "Cl 78%, In 22%"}, {"frequency_cm-1": 126, "symmetry": "Ag", "relative_intensity": null, "raman_active": true, "kinetic_energy": "Cl 95%"}, {"frequency_cm-1": 131, "symmetry": "Bg", "relative_intensity": null, "raman_active": true, "kinetic_energy": "In 82%, Cl 18%"}, {"frequency_cm-1": 132, "symmetry": "Ag", "relative_intensity": null, "raman_active": true, "kinetic_energy": "In 76%, Cl 24%"}, {"frequency_cm-1": 179, "symmetry": "Bg", "relative_intensity": null, "raman_active": true, "kinetic_energy": "Cl 100%", "motion": "stretches In–Cl"}, {"frequency_cm-1": 185, "symmetry": "Ag", "relative_intensity": null, "raman_active": true, "kinetic_energy": "Cl 100%", "motion": "stretches In–Cl"}, {"frequency_cm-1": 213, "symmetry": "Bu (⊥ b)", "relative_intensity": 54, "raman_active": false, "kinetic_energy": "Cl 96%", "motion": "stretches In–Cl"}, {"frequency_cm-1": 214, "symmetry": "Au (∥ b)", "relative_intensity": 46, "raman_active": false, "kinetic_energy": "Cl 97%", "motion": "stretches In–Cl"}, {"frequency_cm-1": 236, "symmetry": "Bu (⊥ b)", "relative_intensity": 95, "raman_active": false, "kinetic_energy": "Cl 78%, In 22%", "motion": "stretches In–Cl"}, {"frequency_cm-1": 237, "symmetry": "Au (∥ b)", "relative_intensity": 100, "raman_active": false, "kinetic_energy": "Cl 77%, In 23%", "motion": "stretches In–Cl"}, {"frequency_cm-1": 253, "symmetry": "Bg", "relative_intensity": null, "raman_active": true, "kinetic_energy": "Cl 86%", "motion": "stretches In–Cl"}, {"frequency_cm-1": 273, "symmetry": "Bu (⊥ b)", "relative_intensity": 82, "raman_active": false, "kinetic_energy": "Cl 59%, In 41%", "motion": "stretches In–Cl"}, {"frequency_cm-1": 273, "symmetry": "Ag", "relative_intensity": null, "raman_active": true, "kinetic_energy": "Cl 100%", "motion": "stretches In–Cl"}, {"frequency_cm-1": 274, "symmetry": "Au (∥ b)", "relative_intensity": 0, "raman_active": false, "kinetic_energy": "Cl 100%", "motion": "stretches In–Cl"}, {"frequency_cm-1": 288, "symmetry": "Ag", "relative_intensity": null, "raman_active": true, "kinetic_energy": "Cl 82%, In 18%", "motion": "stretches In–Cl"}, {"frequency_cm-1": 289, "symmetry": "Bg", "relative_intensity": null, "raman_active": true, "kinetic_energy": "Cl 82%, In 18%", "motion": "stretches In–Cl"}]}, "ground_state": {"method": "r²SCAN+rVV10", "program": "dft", "energy_above_hull_meV_per_atom": 0, "magnetic_order": "none"}, "notes_on_the_results": {"notes": ["The second strongest line, at 236 cm⁻¹, is 95% as strong as the strongest, so a small error could make them change places.", "The Born charges, as means over directions and each element's atoms, are 3.11 for In and −1.04 for Cl. A line's dipole needn't follow from the mean Born charges, since their principal values run from 2.34 to 3.50 for In and from −1.64 to −0.52 for Cl."]}, "run_times": {"this_property": ["r²SCAN+rVV10 finite-difference Γ-point phonons with their ground state (8 atoms, 40 k-points): 24 s on 16 vCPUs (AMD EPYC).", "r²SCAN DFPT permittivity and Born charges with their ground state (8 atoms, 40 k-points, further k-points of its own for the field's response): 10 s on 16 vCPUs (AMD EPYC).", "Together these used 9.1 vCPU-minutes."]}}